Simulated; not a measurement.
{"formula": "Tl3Mn2PaS6", "space_group": "C2/m", "property": "effective masses", "method": {"name": "r²SCAN without spin–orbit coupling or phonons, as the bare bands' conductivity masses, averaged over each edge's carriers at 300 K", "program": "The DFT code and BoltzTraP2 26.3.1", "known_error": "We have no test on magnets or on f bands, whose masses depend strongly on the functional."}, "notes": ["A carrier's mass is the harmonic mean over directions.", "The distance to the next band is the least at one k-point, among the states within 0.1 eV of the edge.", "The moments are held in their order, which a real crystal may have lost at 300 K. Another order, even of nearly the same energy, can halve or double a heavy mass.", "In reality an actinide's 5f bands are much changed by spin–orbit coupling and by correlation, which are left out, so the figures for any edge that is made of them are only a rough guide.", "The remaining notes are on the crystal's structure and ground state.", "Few compounds of Pa have been made, so a missing competing phase is likelier than usual.", "With spin–orbit coupling a gap in r²SCAN is usually too narrow, so it needn't be nearer the real one than the gap without.", "r²SCAN can choose the wrong magnetic order, or give one to a crystal that really has none."], "caution": "The crystal's structure or ground state is in some doubt; see the notes after the results.", "values": {"electron_mass_mₑ": 0.92, "electron_masses_by_direction_mₑ": {"at 8° from c": 0.63, "at 8° from the normal to the bc plane": 1.2, "along b": 1.2}, "electron_density_of_states_mass_mₑ": 1.8, "effective_density_of_conduction_states_at_300_K_per_cm3": 6.3e+19, "distance_to_the_next_conduction_band_of_its_spin_eV": 0.13, "hole_mass_mₑ": 1.6, "hole_masses_by_direction_mₑ": {"at 5° from [101]": 1.0, "along b": 1.4, "at 5° from [10−1]": 6.5}, "hole_density_of_states_mass_mₑ": 3.5, "effective_density_of_valence_states_at_300_K_per_cm3": 1.6e+20, "distance_to_the_next_valence_band_of_its_spin_eV": 0.0}, "structure": {"cell": {"a": 6.608, "b": 11.452, "c": 7.869, "beta": 106.23}, "sites": [["Tl", "2a", 0, 0, 0], ["Tl", "4g", 0, 0.333, 0], ["Mn", "4h", 0, 0.1665, 0.5], ["Pa", "2d", 0, 0.5, 0.5], ["S", "4i", 0.227, 0, 0.6914], ["S", "8j", 0.2321, 0.3317, 0.6907]], "relaxed_in": "r²SCAN", "starting_structure": "a calculated one from the Alexandria database"}, "ground_state": {"method": "r²SCAN", "program": "dft", "energy_above_hull_meV_per_atom": 0, "magnetic_order": "antiferromagnetic"}, "notes_on_the_results": {"notes": ["The magnetic cell is twice as large as the crystal's primitive cell. That folds the bands, so the next band can be the same one, brought from another wavevector.", "The remaining notes are on the crystal's structure and ground state.", "Without a U, the gap in r²SCAN of a compound with moments on an open d shell can be several times too narrow."]}, "run_times": {"this_property": ["r²SCAN single point with band energies, 7 runs (24 atoms, 80 k-points, spin-polarised): from 27 s (bands at 5 k-points) to 4.2 min (bands at 256 k-points) on 16 vCPUs, summing to 16 min.", "BoltzTraP2, band interpolation and Boltzmann transport (24 atoms, 26 bands, 538 irreducible k-points): 36 s on 4 vCPUs (Intel Xeon).", "Together these used 4.3 vCPU-hours."]}}